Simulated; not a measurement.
{"formula": "LiAlMo2O8", "space_group": "P-1", "property": "elastic stiffness", "method": {"name": "r²SCAN, from the stresses under strains of about 1% with the atoms relaxed, at 0 K", "program": "dft", "known_error": "In our tests of r²SCAN on semiconductors and insulators without moments, the bulk modulus was typically 6% from the measured one (167 crystals), and the shear modulus 4%, mostly too high (57)."}, "notes": ["The constants are the independent ones, in Voigt's notation, with x along a and y in the plane of a and b.", "The first three moduli are a polycrystal's, as Hill's means of Reuss's and Voigt's bounds, and they give the sound speeds and the Debye temperature. The hydrostatic bulk modulus is a single crystal's, in the limit of zero pressure. The minimum conductivity is Cahill's estimate of what vibrations alone would carry in the same solid fully disordered, at high temperature, and isn't the crystal's.", "An elastically stable crystal can still have unstable vibrations.", "The remaining notes are on the crystal's structure and ground state.", "In a wide-gap oxide of Ti, V, Nb, Ta, Mo or W, the gap in r²SCAN is typically 0 to 15% below the measured edge of absorption, by our tests."], "caution": "Some of these results are doubtful; see the notes after them.", "values": {"bulk_modulus_GPa": 71.3, "shear_modulus_GPa": 39.4, "young_modulus_GPa": 99.8, "poisson_ratio": 0.27, "elastically_stable": true, "elastic_constants_GPa": {"C11": 175, "C12": 58.5, "C13": 41.1, "C22": 175, "C23": 52.4, "C33": 86.1, "C44": 33.7, "C55": 48.0, "C66": 40.7, "C14": 9.1, "C15": 4.5, "C16": -8.5, "C24": -7.2, "C25": 2.5, "C26": -19.2, "C34": 5.7, "C35": 20.1, "C36": -16.2, "C45": -4.3, "C46": -6.9, "C56": 3.6}, "density_g_per_cm3": 3.92, "hydrostatic_bulk_modulus_GPa": 60.3, "bulk_modulus_bounds_GPa": [60.3, 82.3], "shear_modulus_bounds_GPa": [35.3, 43.4], "universal_anisotropy_index": 1.5, "bulk_over_shear_modulus": 1.81, "young_moduli_along_x_y_z_GPa": [145, 126, 54.9], "linear_compressibilities_along_x_y_z_per_TPa": [2.85, 1.95, 11.8], "longitudinal_sound_speed_km_per_s": 5.62, "transverse_sound_speed_km_per_s": 3.17, "mean_sound_speed_km_per_s": 3.52, "debye_temperature_K": 452, "minimum_lattice_thermal_conductivity_W_per_m_K": 1.2}, "measured": ["Measured: density 3.9 g/cm³ (single crystal).", "Measured: density 3.81 g/cm³ (single crystal, X-ray density, X-ray diffraction)."], "structure": {"cell": {"a": 6.626, "b": 7.024, "c": 7.184, "alpha": 90.93, "beta": 110.7, "gamma": 105.29}, "sites": [["Li", "2i", 0.2311, 0.0535, 0.2438], ["Al", "2i", 0.4089, 0.5995, 0.8243], ["Mo", "2i", 0.1776, 0.5322, 0.2855], ["Mo", "2i", 0.3328, 0.0771, 0.7893], ["O", "2i", 0.0912, 0.9854, 0.8361], ["O", "2i", 0.1202, 0.5536, 0.8433], ["O", "2i", 0.2514, 0.5396, 0.5477], ["O", "2i", 0.2498, 0.0762, 0.5356], ["O", "2i", 0.281, 0.774, 0.24], ["O", "2i", 0.3136, 0.3681, 0.2207], ["O", "2i", 0.4241, 0.3467, 0.8905], ["O", "2i", 0.4752, 0.8762, 0.8458]], "relaxed_in": "r²SCAN", "starting_structure": "a measured one from the Crystallography Open Database"}, "ground_state": {"method": "r²SCAN", "program": "dft", "energy_above_hull_meV_per_atom": 0, "magnetic_order": "none"}, "notes_on_the_results": {"notes": ["The crystal is so anisotropic that its polycrystal's bulk modulus, and what follows from that, is only a rough guide."]}, "run_times": {"this_property": ["r²SCAN relaxation in a fixed cell for the elastic constants, 13 runs (24 atoms, 80 k-points): from 21 s (3 steps) to 48 s (6 steps) on 16 vCPUs (AMD EPYC), summing to 7.2 min."]}}